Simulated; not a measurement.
{"formula": "ZnTiSiO5", "space_group": "Cc", "property": "Bader charges", "method": {"name": "r²SCAN, with Bader's analysis of the density", "program": "our DFT code", "known_error": "In our tests on over 100 crystals, our DFT code's and VASP's mean charges of an element differed by 0.01 e in the median, and by about 0.3 e at most, in perchlorates, where our DFT code's match a calculation with all the electrons."}, "notes": ["Sites are numbered by element in the order of the structure's list, and are given only where an element's atoms differ by 0.05 e or more.", "A Bader charge is not an oxidation state: in a salt it's usually smaller, and in an alloy it also counts how the atoms share the space.", "Our own script averages the atoms' charges, and gives any maximum of the density on a bond between two like atoms of a non-metal or metalloid to those atoms.", "The remaining notes are on the crystal's structure and ground state.", "In a wide-gap oxide of Ti, V, Nb, Ta, Mo or W, the gap in r²SCAN is typically 0 to 15% below the measured edge of absorption, by our tests."], "values": {"mean_charges_e": {"Zn": 1.38, "Ti": 2.39, "Si": 3.33, "O": -1.42}, "charges_of_unlike_sites_e": {"O1": -1.48, "O2": -1.18, "O3": -1.5, "O4": -1.44, "O5": -1.51}, "mean_basin_volumes_Å3": {"Zn": 11.0, "Ti": 6.9, "Si": 2.8, "O": 14.6}}, "structure": {"cell": {"a": 7.099, "b": 8.088, "c": 7.268, "beta": 115.95}, "sites": [["Zn", "4a", 0, 0.2072, 0], ["Ti", "4a", 0.1207, 0.4926, 0.3513], ["Si", "4a", 0.1398, 0.154, 0.6275], ["O", "4a", 0.0749, 0.2723, 0.773], ["O", "4a", 0.1373, 0.4114, 0.1265], ["O", "4a", 0.2091, 0.2741, 0.4873], ["O", "4a", 0.3397, 0.0425, 0.7721], ["O", "4a", 0.4517, 0.4715, 0.9916]], "relaxed_in": "r²SCAN", "starting_structure": "a calculated one from the Alexandria database"}, "ground_state": {"method": "r²SCAN", "program": "our DFT code", "energy_above_hull_meV_per_atom": 52, "magnetic_order": "none"}, "run_times": {"this_property": ["Our DFT code, r²SCAN single point with Bader charges (16 atoms, 243 k-points): 14 s on 16 vCPUs (AMD EPYC)."]}}